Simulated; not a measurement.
{"formula": "Ba2Sr2Au3", "space_group": "I2_13", "property": "optical response and colour of a metal", "method": {"name": "r²SCAN", "program": "dft", "known_error": "In our tests on 21 metals, its reflectance near 633 nm missed the measured one by 4 percentage points in the median, but by 19 to 28 in copper, TiN and AuAl₂, and in an earlier test by 38 in VN."}, "notes": ["The spectrum is that of independent particles, without local fields or spin–orbit coupling. The free electrons' damping isn't calculated, but taken as 0.1 eV. The transitions between bands are smeared by 0.1 eV, and their lifetimes, which would smooth peaks and dips, are left out.", "A reflectance is a flat surface's at normal incidence, and the colour is that of its mirror reflection in daylight. They and ε are means over polarisations. The film is free-standing and has that mean ε, and the sunlight is AM1.5G. The sphere is far smaller than the wavelength, and a value for a range is a mean over photon energy.", "r²SCAN puts the filled d bands of Au too high, so any transitions from them begin too low, in a true metal by some tenths of an eV.", "The lowest plasmon is taken as the first energy at which ε₁ rises through zero with an ε₂ under 2, or under 5 if that zero is sharp. The strongest peak of energy loss can lie far higher."], "structure": {"cell": {"a": 9.861}, "sites": [["Ba", "8a", 0.3136, 0.3136, 0.3136], ["Sr", "8a", 0.064, 0.064, 0.064], ["Au", "12b", 0.365, 0, 0.25]], "relaxed_in": "r²SCAN", "starting_structure": "a calculated one from the Alexandria database"}, "values": {"unscreened_plasma_energy_of_free_electrons_eV": 2.14, "lowest_plasmon_eV": 3.23, "interband_onset_eV": null, "width_of_clear_window_above_plasmon_eV": 0.0, "reflectance_percent": {"450 nm": 58, "550 nm": 68, "633 nm": 71, "650 nm": 71}, "permittivity_at_633_nm": {"ε1": -10, "ε2": 8.3}, "interband_ε2": {"0.5 eV": 55, "0.75 eV": 44, "1 eV": 30, "1.25 eV": 27, "1.5 eV": 22, "2 eV": 7.5, "3 eV": 1.4, "5 eV": 6.3}, "plasmonic_quality_−ε1/ε2_at_633_nm": 1.3, "colour_CIELAB": {"L*": 87, "a*": -3, "b*": 9, "C*": 9}, "sunlight_absorbed_by_an_opaque_piece_percent": 36, "daylight_through_a_10_nm_film_percent": 53, "absorption_of_a_small_sphere_in_water_um2_per_um3": {"400 to 700 nm": 60, "700 to 1350 nm": 5.7}, "mean_interband_ε2_from_800_to_2500_nm": 34}, "ground_state": {"method": "r²SCAN", "program": "dft", "energy_above_hull_meV_per_atom": 24, "magnetic_order": "none"}, "notes_on_the_results": {"notes": ["With the transitions between bands, the lowest plasmon lies at 3.23 eV, where the mean ε₁ rises through zero and ε₂, with the free electrons' part, is 1.0.", "Up to 8 eV, the mean ε₂ of the transitions between bands has a local peak of 6.3 at 4.9 eV. It is already over 1 at 0.3 eV, the lowest energy that is looked at, so no onset is given. It is over 1 at the plasmon, so no clear window, in which it would stay under 1, opens there.", "Between 0.5 and 5 eV, a small sphere of it in water absorbs with its most prominent peak at 2.69 eV, where its cross-section for each volume is 131 μm² per μm³ and ε is −3.2 + 2.2i. The sphere's plasmon needs ε₁ near −3.5 and a small ε₂."]}, "run_times": {"this_property": ["r²SCAN single point with independent-particle optics (14 atoms, 5×5×5 k-mesh, 265 bands, k·p interpolation between the k-points): 4.3 min on 4 vCPUs (AMD EPYC)."]}}